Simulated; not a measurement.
{"formula": "Pd2TeO6", "space_group": "P4_2/mnm", "property": "orbital make-up of the electronic states", "method": {"name": "r²SCAN, with Löwdin's projections of the states", "program": "our DFT code", "known_error": "In our tests on 61 crystals, our DFT code and VASP agreed within 0.05 eV on a centre and 1 point on a share nine times in ten, but another choice of orbitals often changes a share by 10 to 60% of itself, and typically moves a centre by 0.1 eV, or by 0.3 for an early metal's d and 0.7 for a metal's p."}, "notes": ["Our DFT code projects the states on free atoms' orbitals, made orthogonal by Löwdin's method, and our own script averages over energy, so counts and shares are approximate.", "A shell's centre is the mean energy of the middle 80% of its filled states, over all its element's atoms, and its marks are the means around their 10% and 90% points. Its count includes its share of the bonds, so a formally empty shell has one too.", "What a shell has below the lowest energy that is counted, as in the 2s bands of N, O and F, is left out, so its count can be short.", "Energies are from the Fermi level, and states are counted down to −12 eV, or −17 for Te 5s. A shell may have gaps between its marks, so its centre is a mean and needn't be a level. Weight in a distant band can pull a mark far out, and the centre too.", "Densities of states are of both spins, and are converged to about 5%, except beside narrow peaks and in dips. Those at the Fermi level are averaged over about 0.1 eV, so beside a steep edge they take in its tail.", "The rest of the states lies in shells that aren't named, such as most elements' outer s, or in no orbital, as between the atoms. Most metals' empty p shells aren't projected on, so their neighbours' counts and shares take in part of that weight.", "These states are calculated without spin–orbit coupling, which would split Te 5p."], "caution": "The crystal's structure or ground state is in some doubt; see the notes after the results.", "structure": {"cell": {"a": 4.662, "c": 9.498}, "sites": [["Pd", "4e", 0, 0, 0.332], ["Te", "2a", 0, 0, 0], ["O", "4f", 0.3022, 0.3022, 0], ["O", "8j", 0.3085, 0.3085, 0.3375]], "relaxed_in": "r²SCAN", "starting_structure": "a calculated one from the Alexandria database"}, "values": {"filled_shells": {"Pd 4d": {"electrons_per_atom": 8.1, "centre_eV": -4.0, "lower_mark_eV": -7.2, "upper_mark_eV": -1.3}, "Te 5s": {"electrons_per_atom": 1.0, "centre_eV": -10.93, "lower_mark_eV": -12.1, "upper_mark_eV": -2.4}, "Te 5p": {"electrons_per_atom": 1.4, "centre_eV": -7.24, "lower_mark_eV": -8.6, "upper_mark_eV": -3.2}, "O 2p": {"electrons_per_atom": 4.9, "centre_eV": -4.76, "lower_mark_eV": -7.9, "upper_mark_eV": -1.9}}, "states_at_the_fermi_level_per_eV_per_atom": 0.16, "mean_states_per_eV_per_atom_in_ranges_from_the_fermi_level": {"−1.5 to 0 eV": 0.3, "−0.3 to 0 eV": 0.2, "0 to 0.3 eV": 0.35, "0 to 1.5 eV": 0.42}, "shares_at_the_fermi_level_percent": {"Pd 4d": 52, "O 2p": 31, "Te 5p": 5, "Te 5s": 1, "the rest": 11}, "states_at_the_fermi_level_per_eV_per_atom_of_its_element": {"Pd 4d": 0.37, "Te 5s": 0.018, "Te 5p": 0.065, "O 2p": 0.072}}, "ground_state": {"method": "r²SCAN", "program": "our DFT code", "energy_above_hull_meV_per_atom": 8, "magnetic_order": "none"}, "notes_on_the_results": {"notes": ["Within 1.5 eV of the Fermi level the density of states, per eV and atom and averaged over about 0.1 eV, is highest (0.67) at −1.25 eV. Within 1.5 eV of the Fermi level it is lowest (0.15) at −0.05 eV.", "The remaining notes are on the crystal's structure and ground state.", "The ground state's bands, in r²SCAN, touch or overlap only slightly, and that functional can close a real gap."]}, "run_times": {"this_property": ["Our DFT code, r²SCAN single point with density of states (18 atoms, 256 k-points, 1,372-point k-mesh for the density of states): 23 s on 16 vCPUs (AMD EPYC)."]}}